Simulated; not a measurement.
{"formula": "Cu11V6O26", "space_group": "P-1", "property": "electric field gradients and quadrupole couplings", "method": {"name": "r²SCAN", "program": "dft", "known_error": "In our tests on 74 crystals, none a known magnet or with a U, 83 quadrupole couplings lay typically 10% from the measured ones, but small ones can be far off, and in four salts with nearly degenerate d orbitals Fe's Mössbauer splittings were mostly 1.6 to 3 times too large."}, "notes": ["The gradients are for atoms at rest. Vzz is the tensor's principal value of largest size. A coupling is the size of eQVzz/h, for the isotope's tabulated quadrupole moment Q (Stone, IAEA, INDC(NDS)-0833, 2021). A site's number counts its element's sites in the structure's order.", "The gradients are those of the magnetic state, whose order, uneven filling of the orbitals or slight distortion can give a site a gradient or an asymmetry that the structure's symmetry forbids. Where it makes a site's atoms differ, the largest is given. An NQR line leaves out the hyperfine field of that order, which would split it.", "The remaining notes are on the crystal's structure and ground state.", "r²SCAN can choose the wrong magnetic order, or give one to a crystal that really has none."], "caution": "Some of these results are doubtful; see the notes after them.", "values": {"sites": {"Cu1": {"Vzz_1e21_V_per_m2": -15.4, "asymmetry": 0.11, "Vzz_axis": "at 86° to its shortest bond (to O)", "isotope": "63Cu", "quadrupole_coupling_size_MHz": 81.9, "highest_NQR_line_MHz": 41.1}, "Cu2": {"Vzz_1e21_V_per_m2": -14.5, "asymmetry": 0.63, "Vzz_axis": "towards a neighbouring O", "isotope": "63Cu", "quadrupole_coupling_size_MHz": 76.9, "highest_NQR_line_MHz": 40.9}, "Cu3": {"Vzz_1e21_V_per_m2": -12.9, "asymmetry": 0.97, "isotope": "63Cu", "quadrupole_coupling_size_MHz": 68.5, "highest_NQR_line_MHz": 39.3}, "Cu4": {"Vzz_1e21_V_per_m2": -12.1, "asymmetry": 0.44, "Vzz_axis": "at 86° to its shortest bond (to O)", "isotope": "63Cu", "quadrupole_coupling_size_MHz": 64.5, "highest_NQR_line_MHz": 33.3}, "Cu5": {"Vzz_1e21_V_per_m2": -14.7, "asymmetry": 0.33, "Vzz_axis": "at 88° to its shortest bond (to O)", "isotope": "63Cu", "quadrupole_coupling_size_MHz": 78.1, "highest_NQR_line_MHz": 39.7}, "Cu6": {"Vzz_1e21_V_per_m2": -12.8, "asymmetry": 0.12, "Vzz_axis": "at 89° to its shortest bond (to O)", "isotope": "63Cu", "quadrupole_coupling_size_MHz": 68.0, "highest_NQR_line_MHz": 34.1}, "V1": {"Vzz_1e21_V_per_m2": 1.84, "asymmetry": 0.18, "isotope": "51V", "quadrupole_coupling_size_MHz": 2.32, "highest_NQR_line_MHz": 0.495}, "V2": {"Vzz_1e21_V_per_m2": 3.05, "asymmetry": 0.43, "isotope": "51V", "quadrupole_coupling_size_MHz": 3.84, "highest_NQR_line_MHz": 0.807}, "V3": {"Vzz_1e21_V_per_m2": -2.55, "asymmetry": 0.29, "isotope": "51V", "quadrupole_coupling_size_MHz": 3.2, "highest_NQR_line_MHz": 0.68}, "O1": {"Vzz_1e21_V_per_m2": -5.76, "asymmetry": 0.19, "isotope": "17O", "quadrupole_coupling_size_MHz": 3.56, "highest_NQR_line_MHz": 1.06}, "O2": {"Vzz_1e21_V_per_m2": 3.87, "asymmetry": 0.59, "isotope": "17O", "quadrupole_coupling_size_MHz": 2.4, "highest_NQR_line_MHz": 0.678}, "O3": {"Vzz_1e21_V_per_m2": -5.61, "asymmetry": 0.34, "isotope": "17O", "quadrupole_coupling_size_MHz": 3.47, "highest_NQR_line_MHz": 1.02}, "O4": {"Vzz_1e21_V_per_m2": -3.3, "asymmetry": 0.26, "isotope": "17O", "quadrupole_coupling_size_MHz": 2.04, "highest_NQR_line_MHz": 0.604}, "O5": {"Vzz_1e21_V_per_m2": -4.24, "asymmetry": 0.14, "isotope": "17O", "quadrupole_coupling_size_MHz": 2.63, "highest_NQR_line_MHz": 0.785}, "O6": {"Vzz_1e21_V_per_m2": -3.55, "asymmetry": 0.71, "isotope": "17O", "quadrupole_coupling_size_MHz": 2.2, "highest_NQR_line_MHz": 0.61}, "O7": {"Vzz_1e21_V_per_m2": -4.6, "asymmetry": 0.22, "isotope": "17O", "quadrupole_coupling_size_MHz": 2.85, "highest_NQR_line_MHz": 0.846}, "O8": {"Vzz_1e21_V_per_m2": -3.2, "asymmetry": 0.95, "isotope": "17O", "quadrupole_coupling_size_MHz": 1.98, "highest_NQR_line_MHz": 0.528}, "O9": {"Vzz_1e21_V_per_m2": 4.46, "asymmetry": 0.45, "isotope": "17O", "quadrupole_coupling_size_MHz": 2.76, "highest_NQR_line_MHz": 0.798}, "O10": {"Vzz_1e21_V_per_m2": 1.97, "asymmetry": 0.65, "isotope": "17O", "quadrupole_coupling_size_MHz": 1.22, "highest_NQR_line_MHz": 0.342}, "O11": {"Vzz_1e21_V_per_m2": 4.08, "asymmetry": 0.21, "isotope": "17O", "quadrupole_coupling_size_MHz": 2.53, "highest_NQR_line_MHz": 0.752}, "O12": {"Vzz_1e21_V_per_m2": 4.01, "asymmetry": 0.61, "isotope": "17O", "quadrupole_coupling_size_MHz": 2.48, "highest_NQR_line_MHz": 0.701}, "O13": {"Vzz_1e21_V_per_m2": -3.73, "asymmetry": 0.22, "isotope": "17O", "quadrupole_coupling_size_MHz": 2.31, "highest_NQR_line_MHz": 0.686}}}, "structure": {"cell": {"a": 8.044, "b": 8.132, "c": 8.206, "alpha": 106.15, "beta": 107.28, "gamma": 91.01}, "sites": [["Cu", "1a", 0, 0, 0], ["Cu", "2i", 0.1327, 0.7888, 0.2569], ["Cu", "2i", 0.1366, 0.3757, 0.1444], ["Cu", "2i", 0.279, 0.5796, 0.5094], ["Cu", "2i", 0.2796, 0.1625, 0.8571], ["Cu", "2i", 0.4962, 0.2951, 0.6623], ["V", "2i", 0.0775, 0.1908, 0.4385], ["V", "2i", 0.2671, 0.5882, 0.9362], ["V", "2i", 0.4328, 0.0946, 0.2456], ["O", "2i", 0.0249, 1.0039, 0.2494], ["O", "2i", 0.0901, 0.7869, 0.4778], ["O", "2i", 0.1109, 0.3685, 0.3704], ["O", "2i", 0.1142, 0.7271, 0.9933], ["O", "2i", 0.1809, 0.3799, 0.9272], ["O", "2i", 0.2405, 0.1223, 0.0731], ["O", "2i", 0.2603, 0.1851, 0.6112], ["O", "2i", 0.2685, 0.5963, 0.2789], ["O", "2i", 0.284, 0.5727, 0.7359], ["O", "2i", 0.3754, 0.946, 0.3247], ["O", "2i", 0.3924, 0.9595, 0.8196], ["O", "2i", 0.4683, 0.6657, 0.0886], ["O", "2i", 0.4901, 0.2898, 0.4233]], "relaxed_in": "r²SCAN", "starting_structure": "a measured one from the Crystallography Open Database"}, "ground_state": {"method": "r²SCAN", "program": "dft", "energy_above_hull_meV_per_atom": 10, "magnetic_order": "antiferromagnetic"}, "notes_on_the_results": {"notes": ["By Löwdin's projections, Cu1's d orbitals hold 9.28 electrons, and dxy + dx²−y² − (dxz + dyz)/2 − dz² is −0.60, with z along the axis of Vzz; Cu2's d orbitals hold 9.27 electrons, and dxy + dx²−y² − (dxz + dyz)/2 − dz² is −0.55, with z along the axis of Vzz; Cu5's d orbitals hold 9.25 electrons, and dxy + dx²−y² − (dxz + dyz)/2 − dz² is −0.60, with z along the axis of Vzz. These counts move charge from anions to cations, so they compare only between sites with like neighbours, and to about 0.03 electron. A positive imbalance makes Vzz more positive, but uneven p orbitals, which aren't counted, often outweigh it.", "Where the asymmetry is near 1, Vzz's sign and axis say little.", "The remaining notes are on the crystal's structure and ground state.", "In rougher runs, whose k-points may differ, another magnetic order has nearly the lowest one's energy, and a gap in r²SCAN that is about 0.3 eV narrower.", "Without a U, the gap in r²SCAN of a compound with moments on an open d shell can be several times too narrow."]}, "run_times": {"this_property": ["r²SCAN single point with electric field gradients (86 atoms, 64 k-points, spin-polarised): 50 min on 16 vCPUs (AMD EPYC).", "r²SCAN single point (86 atoms, 64 k-points, spin-polarised): 46 min on 16 vCPUs (AMD EPYC).", "Together these used 26 vCPU-hours."]}}